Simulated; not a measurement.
{"formula": "Ba4CaB3N6", "space_group": "Im-3m", "property": "surface energy and work function", "of": {"face": "(1 1 0)", "terminations": ["Ba2CaBN2, with 2 N at 1.83 Å beneath it as cut", "2 N, with Ba2B2 at 0.96 Å beneath it as cut"]}, "method": {"name": "r²SCAN on a slab", "program": "dft", "known_error": "In our r²SCAN tests, work functions were 0.2 eV too low on average and up to 0.7 (37 faces of 16 crystals), and five elements' mean surface energies within 21% of measurement; compounds' are untested."}, "notes": ["The surface stress is rough: in our test on one face of a metal, it went from 0.8 to 1.9 N/m with the mesh and the thickness.", "The cut breaks 13.6 Ba–N (2.86 Å) and 4.5 Ca–N (2.59 Å) bonds per nm², for the two new faces together.", "The slab's two sides differ, so its energy and stress are their means, and any pair of numbers is in the order of the terminations.", "The slab is bare and stoichiometric. A learned potential (PET-OMat) chose its cut and starting positions, from which r²SCAN relaxed it, with its middle held. A reconstruction may have been missed, and no other thickness was tried."], "caution": "Some of these results are doubtful; see the notes after them.", "structure": {"cell": {"a": 7.899}, "sites": [["Ba", "8c", 0.25, 0.25, 0.25], ["Ca", "2a", 0, 0, 0], ["B", "6b", 0, 0.5, 0.5], ["N", "12e", 0.3281, 0, 0]], "relaxed_in": "r²SCAN", "starting_structure": "a guess, made by putting other elements into another crystal's structure, and relaxing or resizing it with learned potentials", "slab": {"atoms": 28, "thickness_A": 11.2, "surface_cell": {"a": 6.84, "b": 6.84, "gamma": 109.5}}}, "values": {"mean_surface_energy_J_per_m2": 0.44, "work_function_eV": [2.56, 1.99], "mean_tensile_surface_stress_averaged_over_directions_N_per_m": 0.2, "outer_atoms_move_out_from_slab_middle_A": [{"Ca": -0.16, "B": -0.08, "N": -0.11, "Ba": 0.36}, {"N": -0.68}]}, "ground_state": {"method": "r²SCAN", "program": "dft", "energy_above_hull_meV_per_atom": 49, "magnetic_order": "none"}, "notes_on_the_results": {"notes": ["Those differ slightly, which adds to the error of any difference between the runs, and can by itself fail a check.", "The remaining notes are on the crystal's structure and ground state.", "The ground state's Fermi level lies about 0.3 eV above a gap of about 2.9 eV, with 1 electron between them for every 14 atoms."]}, "run_times": {"this_property": ["The learned potential PET-OMat, first guess at the structure, which DFT may not use (14 atoms): 8 s on 4 vCPUs (AMD EPYC).", "The learned potential PET-OMat, screening and relaxations of candidate slabs, 3 runs (at most 112 atoms): from 88 s (1 face) to 6.6 min (7 faces) on 16 vCPUs (AMD EPYC), summing to 13 min.", "r²SCAN relaxation in a fixed cell, 3 runs (cell with vacuum): from 25 s (42 atoms, 25 k-points, 6 steps) to 1.8 min (56 atoms, 24 k-points, 9 steps) on 16 vCPUs (AMD EPYC), summing to 2.7 min.", "r²SCAN single point (42 atoms, 49 k-points, cell with vacuum): 58 s on 16 vCPUs (AMD EPYC).", "r²SCAN single point, 2 runs (14 atoms): 93 s (768 k-points) and 1.7 min (833 k-points) on 4 vCPUs (Intel Xeon).", "r²SCAN single point, 3 runs: from 25 s (28 atoms, 64 k-points, cell with vacuum) to 57 s (56 atoms, 40 k-points, cell with vacuum) on 16 vCPUs (AMD EPYC), summing to 2.1 min.", "r²SCAN single point with band energies (28 atoms, 64 k-points, bands at 13 k-points, cell with vacuum): 28 s on 16 vCPUs (AMD EPYC).", "Together these used 5.3 vCPU-hours.", "These runs were for 3 cuts of its faces together."]}}